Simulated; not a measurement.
{"formula": "Ta2Cr3Si", "space_group": "R-3m", "property": "optical response and colour of a metal", "method": {"name": "r²SCAN", "program": "dft", "known_error": "In our tests on 21 metals, its reflectance near 633 nm missed the measured one by 4 percentage points in the median, but by 19 to 28 in copper, TiN and AuAl₂, and in an earlier test by 38 in VN."}, "notes": ["The spectrum is that of independent particles, without local fields or spin–orbit coupling. The free electrons' damping isn't calculated, but taken as 0.1 eV. The transitions between bands are smeared by 0.1 eV, and their lifetimes, which would smooth peaks and dips, are left out.", "A reflectance is a flat surface's at normal incidence, and the colour is that of its mirror reflection in daylight. They and ε are means over polarisations. The film is free-standing and has that mean ε, and the sunlight is AM1.5G. The sphere is far smaller than the wavelength, and a value for a range is a mean over photon energy.", "The lowest plasmon is taken as the first energy at which ε₁ rises through zero with an ε₂ under 2, or under 5 if that zero is sharp. The strongest peak of energy loss can lie far higher. Over 8 eV ε₁ often grazes zero, so the plasmon can be many eV wide, and another zero could have counted. Its energy hasn't been tested against measurement.", "The remaining notes are on the crystal's structure and ground state.", "r²SCAN puts the magnetic metals Cr, Fe and Co too low in energy beside many of their compounds, so one that has been made can seem unstable, most of all where that element is among its competing phases."], "caution": "The crystal's structure or ground state is in some doubt; see the notes after the results.", "structure": {"cell": {"a": 4.819, "c": 12.162}, "sites": [["Ta", "6c", 0, 0, 0.3768], ["Cr", "9d", 0.5, 0, 0.5], ["Si", "3a", 0, 0, 0]], "relaxed_in": "r²SCAN", "starting_structure": "a calculated one from the Alexandria database"}, "values": {"unscreened_plasma_energy_of_free_electrons_eV": 3.1, "polarisation_of_plasmon_and_onset": "none, as they are those of the mean ε", "lowest_plasmon_eV": 21.86, "interband_onset_eV": null, "reflectance_percent": {"450 nm": 57, "550 nm": 59, "633 nm": 60, "650 nm": 60}, "permittivity_at_633_nm": {"ε1": 2.9, "ε2": 32}, "interband_ε2": {"0.5 eV": 74, "0.75 eV": 53, "1 eV": 46, "1.25 eV": 44, "1.5 eV": 40, "2 eV": 31, "3 eV": 19, "5 eV": 12}, "colour_CIELAB": {"L*": 81, "a*": 0, "b*": 2, "C*": 2}, "sunlight_absorbed_by_an_opaque_piece_percent": 39, "daylight_through_a_10_nm_film_percent": 15, "width_of_hyperbolic_range_eV": 0.0, "absorption_of_a_small_sphere_in_water_um2_per_um3": {"400 to 700 nm": 11, "700 to 1350 nm": 3.2}, "mean_interband_ε2_from_800_to_2500_nm": 50}, "ground_state": {"method": "r²SCAN", "program": "dft", "energy_above_hull_meV_per_atom": 41, "magnetic_order": "none"}, "notes_on_the_results": {"notes": ["The mean ε₁ first rises through zero at 0.41 eV, but with an ε₂ of 92 that is too damped to count as a plasmon. The lowest zero that is sharp, or has little loss, is the plasmon at 21.86 eV.", "The mean ε₂ of the transitions between bands is already over 1 at 0.3 eV, the lowest energy that is looked at, so no onset is given. A clear window, in which it stays under 1 just above the plasmon, is looked for only where the plasmon lies under 5 eV.", "At 633 nm, by axis, ε is 6.1 + 33i across c and −3.6 + 30i along c. Depending on the polarisation, it reflects 59% across c and 62% along c, a contrast of 3 points.", "The absorption of a small sphere of it in water has no strong, clear peak between 0.5 and 5 eV, but rises to 44 μm² per μm³ by 5 eV. The sphere's plasmon needs ε₁ near −3.5 and a small ε₂.", "From 1.36 eV to 2.47 eV, ε₁ is negative for one polarisation and positive for another, and that is the widest of several such stretches. But to count as hyperbolic it has to be larger in size than ε₂ in both, and no such range is 0.05 eV wide. Within that stretch it comes nearest at 2.03 eV, where ε is 5.6 + 32i across c and −5.1 + 29i along c.", "The remaining notes are on the crystal's structure and ground state.", "Another structure of this formula, one from the Materials Project in space group P6_3/mmc, lies 19 meV per atom below the crystal."]}, "run_times": {"this_property": ["r²SCAN single point with independent-particle optics (6 atoms, 9×9×9 k-mesh, 89 bands, k·p interpolation between the k-points): 74 s on 4 vCPUs (AMD EPYC)."]}}